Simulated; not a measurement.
{"formula": "Sr2ZnS3", "space_group": "Pnma", "property": "relaxed structure and formation energy", "method": {"name": "r²SCAN", "program": "dft", "known_error": "On compounds other than oxides and halides in our tests, it missed measured formation enthalpies by 0.06 eV per atom and volumes by 1.6% on average. Its competing phases and elements may have used any of our builds. Put on one zero, their energies agreed within 0.13 meV per atom in nine of ten, but about one magnetic run in fifty ended in another state."}, "notes": ["A learned potential took the relaxation's first steps, and DFT finished it. No distortion of lower symmetry was looked for, except any that an order of spins or orbitals brings, so the crystal may be unstable against one.", "The hull is built from a list of measured and predicted phases of these elements, in the same method. Most of those were relaxed by a learned potential and then loosely by DFT, which in a few left the potential's cell as it was.", "A label such as Sr1 counts that element's sites, in the structure's order.", "Our list of phases has no other structure of this formula, so none was compared.", "The gap in r²SCAN is typically 20 to 30% too narrow, by our tests."], "structure": {"cell": {"a": 8.481, "b": 4.072, "c": 16.438}, "sites": [["Sr", "4c", 0.0804, 0.25, 0.2149], ["Sr", "4c", 0.2424, 0.25, 0.9579], ["Zn", "4c", 0.128, 0.25, 0.6338], ["S", "4c", 0.0061, 0.25, 0.4006], ["S", "4c", 0.1812, 0.25, 0.7737], ["S", "4c", 0.3737, 0.25, 0.5719]], "relaxed_in": "r²SCAN", "before_relaxation": {"source": "a calculated one from the Materials Project", "space_group": "Pnma", "cell": {"a": 8.532, "b": 4.096, "c": 16.522}, "sites": [["Sr", "4c", 0.0802, 0.25, 0.2151], ["Sr", "4c", 0.2408, 0.25, 0.9581], ["Zn", "4c", 0.127, 0.25, 0.6334], ["S", "4c", 0.0088, 0.25, 0.4012], ["S", "4c", 0.1812, 0.25, 0.7736], ["S", "4c", 0.3739, 0.25, 0.5719]]}}, "values": {"formation_energy_eV_per_atom": -1.934, "energy_above_hull_meV_per_atom": 36, "cohesive_energy_eV_per_atom": 4.25, "band_gap_eV": 2.8, "gap_is_direct": true, "least_direct_gap_eV": 2.8, "density_g_per_cm3": 3.94, "volume_Å3_per_atom": 23.65, "magnetic_order": "none", "dimensions_of_bonding": 3, "is_polar": false, "nearest_neighbours_Å": {"Zn–S": 2.32, "Sr–S": 2.94}, "neighbours": {"Sr1": "7 S at 3.02 to 3.13 Å", "Sr2": "7 S at 2.94 to 3.23 Å", "Zn": "4 S (1 at 2.32, 1 at 2.34 and 2 at 2.40 Å) [ZnS₄ tetrahedron, angles 105 to 116°]", "S1": "2 Zn at 2.40 Å (116° apart) and 4 Sr (2 at 3.09, 1 at 3.12 and 1 at 3.23 Å)", "S2": "1 Zn at 2.34 Å and 5 Sr (2 at 3.02, 2 at 3.03 and 1 at 3.07 Å)", "S3": "1 Zn at 2.32 Å and 5 Sr (2 at 2.94, 2 at 3.13 and 1 at 3.17 Å)"}, "shortest_distances_of_other_pairs_Å": {"Sr–Zn": 3.47}, "lowest_mixture_of_other_formulas": [{"formula": "SrS", "space_group": "Fm-3m", "share_of_atoms": 0.667, "formation_energy_eV_per_atom": -2.464, "structure_is_from": "the Materials Project"}, {"formula": "ZnS", "space_group": "F-43m", "share_of_atoms": 0.333, "formation_energy_eV_per_atom": -0.982, "structure_is_from": "the Materials Project"}], "energy_above_that_mixture_meV_per_atom": 36}, "notes_on_the_results": {"notes": ["Through its 7 S, Sr1 shares faces with 2 Sr, edges with 7 Sr and 4 Zn, and corners with 7 Sr. Through its 7 S, Sr2 shares edges with 11 Sr and 3 Zn, and corners with 3 Sr and 4 Zn. Through its 4 S, Zn shares edges with 7 Sr, and corners with 4 Sr and 2 Zn (Zn–S–Zn 116°).", "The formation energy is relative to fcc Sr (ferromagnetic in r²SCAN, unlike the real metal; the moments lower that metal by about 8 meV per Sr atom), hcp Zn and orthorhombic S₈.", "The relaxed crystal is itself among the listed phases, one from the Materials Project, and the Materials Project or the COD lists a sample in its space group.", "No moments survive from a start with parallel spins.", "The band gap is direct, at Γ."]}, "run_times": {"relaxation_and_ground_state": ["r²SCAN single point (24 atoms, 16 k-points, spin-polarised): 19 s on 4 vCPUs (AMD EPYC).", "r²SCAN single point (24 atoms, 80 k-points): 8 s on 16 vCPUs (AMD EPYC).", "r²SCAN relaxation (24 atoms, 16 k-points, 4 steps): 9 s on 16 vCPUs (AMD EPYC).", "r²SCAN single point with band energies (24 atoms, 16 k-points, bands at 42 k-points): 15 s on 16 vCPUs (AMD EPYC).", "r²SCAN single point with band energies (24 atoms, 16 k-points, bands at 4 k-points): 12 s on 4 vCPUs (AMD EPYC).", "Together these used 11 vCPU-minutes."]}}